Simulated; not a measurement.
{"formula": "Ag5Al2", "space_group": "Immm", "property": "plasma frequency and Fermi velocity", "method": {"name": "r²SCAN", "program": "The DFT code and BoltzTraP2 26.3.1", "known_error": "In our tests on 28 metals, its plasma frequencies missed the measured ones by 13% in the median and were mostly too high, most of all in the magnets Fe and FeSn, at 1.7 and 2.6 times the measured."}, "notes": ["BoltzTraP2 interpolated the bands from 818 irreducible k-points. The sums over the Fermi surface are at 300 K, without spin–orbit coupling. The plasma frequency is Drude's, unscreened. All electrons are taken to have one mean free path λ, which isn't calculated. Correlations that make electrons heavier are left out."], "caution": "The crystal's structure or ground state is in some doubt; see the notes after the results.", "values": {"plasma_frequency_eV": 6.76, "rms_fermi_velocity_1e5_m_per_s": 10.2, "resistivity_times_mean_free_path_1e-16_ohm_m2": 11.9, "lowest_plasma_frequency_eV": 6.33, "highest_plasma_frequency_eV": 7.48, "resistivity_times_mean_free_path_along_best_axis_1e-16_ohm_m2": 10.4, "resistivity_times_mean_free_path_along_worst_axis_1e-16_ohm_m2": 13.5}, "structure": {"cell": {"a": 2.883, "b": 4.006, "c": 20.222}, "sites": [["Ag", "2a", 0, 0, 0], ["Ag", "4i", 0, 0, 0.1393], ["Ag", "4i", 0, 0, 0.2866], ["Al", "4i", 0, 0, 0.4271]], "relaxed_in": "r²SCAN", "starting_structure": "a calculated one from the Alexandria database"}, "ground_state": {"method": "r²SCAN", "program": "dft", "energy_above_hull_meV_per_atom": 53, "magnetic_order": "none"}, "notes_on_the_results": {"notes": ["The plasma frequency is 7.48 eV along b, 6.41 along a and 6.33 along c, with a root mean square of 6.76. On their own k-mesh, these sums have 0.28 states per eV and atom at the Fermi level.", "The resistivity times λ is 10.4 × 10⁻¹⁶ Ω m² along b, 12.1 along a and 13.5 along c, with a harmonic mean of 11.9.", "The remaining notes are on the crystal's structure and ground state.", "Another structure of this formula, one from Alexandria in space group C2/c, lies 33 meV per atom below the crystal."]}, "run_times": {"this_property": ["r²SCAN single point with band energies (7 atoms, 392 k-points, bands at 130 k-points): 27 s on 4 vCPUs (Intel Xeon).", "r²SCAN single point with band energies, 4 runs (7 atoms, 392 k-points): from 10 s (bands at 346 k-points) to 18 s (bands at 818 k-points) on 16 vCPUs (Intel Xeon), summing to 54 s.", "BoltzTraP2, band interpolation and Boltzmann transport, 3 runs (7 atoms, 4 bands): from 6 s (130 irreducible k-points) to 8 s (818 irreducible k-points) on 4 vCPUs (AMD EPYC), summing to 20 s.", "Together these used 18 vCPU-minutes."]}}